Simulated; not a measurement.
{"formula": "Ca3MgAu6Ge4", "space_group": "Imm2", "property": "plasma frequency and Fermi velocity", "method": {"name": "r²SCAN", "program": "The DFT code and BoltzTraP2 26.3.1", "known_error": "In our tests on 28 metals, its plasma frequencies missed the measured ones by 13% in the median and were mostly too high, most of all in the magnets Fe and FeSn, at 1.7 and 2.6 times the measured."}, "notes": ["BoltzTraP2 interpolated the bands from 901 irreducible k-points. The sums over the Fermi surface are at 300 K, without spin–orbit coupling. The plasma frequency is Drude's, unscreened. All electrons are taken to have one mean free path λ, which isn't calculated. Correlations that make electrons heavier are left out."], "values": {"plasma_frequency_eV": 3.4, "rms_fermi_velocity_1e5_m_per_s": 6.42, "resistivity_times_mean_free_path_1e-16_ohm_m2": 29.3, "lowest_plasma_frequency_eV": 2.65, "highest_plasma_frequency_eV": 4.41, "resistivity_times_mean_free_path_along_best_axis_1e-16_ohm_m2": 17.8, "resistivity_times_mean_free_path_along_worst_axis_1e-16_ohm_m2": 44.4}, "structure": {"cell": {"a": 4.49, "b": 13.343, "c": 9.347}, "sites": [["Ca", "2a", 0, 0, 0], ["Ca", "4d", 0, 0.2947, -0.0016], ["Mg", "2b", 0, 0.5, 0.1834], ["Au", "2a", 0, 0, 0.5283], ["Au", "2b", 0, 0.5, 0.8456], ["Au", "4d", 0, 0.1246, 0.2668], ["Au", "4d", 0, 0.3476, 0.3719], ["Ge", "4d", 0, 0.1438, 0.7267], ["Ge", "4d", 0, 0.3298, 0.6484]], "relaxed_in": "r²SCAN", "starting_structure": "a calculated one, made by putting other elements into a structure from the Materials Project or the Crystallography Open Database and relaxing it with the learned potential PET-OMat"}, "ground_state": {"method": "r²SCAN", "program": "dft", "energy_above_hull_meV_per_atom": 25, "magnetic_order": "none"}, "notes_on_the_results": {"notes": ["The plasma frequency is 4.41 eV along a, 2.85 along c and 2.65 along b, with a root mean square of 3.40. On their own k-mesh, these sums have 0.21 states per eV and atom at the Fermi level.", "The resistivity times λ is 17.8 × 10⁻¹⁶ Ω m² along a, 42.2 along c and 44.4 along b, with a harmonic mean of 29.3."]}, "run_times": {"this_property": ["r²SCAN single point with band energies, 7 runs (14 atoms, 189 k-points): from 27 s (bands at 54 k-points) to 1.8 min (bands at 356 k-points) on 16 vCPUs, summing to 7.5 min.", "BoltzTraP2, band interpolation and Boltzmann transport, 4 runs (14 atoms, 5 bands): from 3 s (54 irreducible k-points) to 7 s (901 irreducible k-points) on 4 vCPUs (Intel Xeon), summing to 20 s.", "Together these used 2.0 vCPU-hours."]}}